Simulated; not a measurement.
{"formula": "Bi2MnTe4", "space_group": "R-3m", "property": "the elastic constants, and the bulk, shear and Young's moduli", "method": {"name": "small strains, starting from the crystal as relaxed in BLYP", "program": "our DFT code", "run_in": "BLYP", "as_run": ["Our DFT code strained the relaxed crystal, in BLYP."], "by_quantity": ["elastic constant C₁₁, elastic constant C₁₂, elastic constant C₁₃, elastic constant C₃₃, elastic constant C₄₄, elastic constant C₆₆: BLYP; from a calculation that gave no moduli"], "in_general": "The cell is strained slightly along each independent direction, its atoms are relaxed, and the elastic constants are read from the stresses, in the ground state's own method and magnetic order. The moduli are Hill's means for a dense polycrystal at 0 K. They say how a perfect crystal gives at first, and nothing of when it yields or breaks. Our DFT code, VASP or ABINIT gives the forces and stresses, and our own scripts fit the constants to them. Outside our DFT code they also relax the atoms, and they correct VASP's stress for its cutoff."}, "notes": ["Our DFT code strained the relaxed crystal, in BLYP."], "caution": "Some of these results are doubtful; see the notes after them.", "structure": {"cell": {"a": 4.464, "c": 59.834}, "sites": [["Bi", "6c", 0, 0, 0.3966], ["Mn", "3a", 0, 0, 0], ["Te", "6c", 0, 0, 0.0922], ["Te", "6c", 0, 0, 0.3073]], "relaxed_in": "BLYP", "starting_structure": "a measured one from the Crystallography Open Database"}, "values": {"bulk_modulus_in_GPa": null, "shear_modulus_in_GPa": null, "Young's_modulus_in_GPa": null}, "notes_on_the_results": {"notes": ["Elastic constants in GPa (atoms relaxed under strains of about 1%, x along a and y in the plane of a and b, averaged over magnetic domains): C₁₁ = 32.2, C₁₂ = 11.7, C₁₃ = 0.0, C₃₃ = 0.0, C₄₄ = 0.0, C₁₄ = 0.0.", "No moduli are given, since the strain ε₃ costs too little to tell whether the crystal is mechanically stable."], "on_the_method": {"caveats": ["Its layers, chains or molecules are all but unbound in this functional, so its volume probably depends on where the relaxation stopped."]}}, "run_times": {"this_calculation": ["Our DFT code, BLYP relaxation in a fixed cell for the elastic constants, 9 runs (14 atoms, 81 k-points, spin-polarised): from 54 s (3 steps) to 6.7 min (7 steps) on 16 vCPUs, summing to 30 min.", "Our DFT code, BLYP single point for the elastic constants (14 atoms, 81 k-points, spin-polarised): 37 s on 16 vCPUs (Intel Xeon).", "Together these used 8.1 vCPU-hours."]}}